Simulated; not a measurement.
{"formula": "Mg7InGa5", "space_group": "Imm2", "property": "Bader charges", "method": {"name": "r²SCAN, with Bader's analysis of an all-electron density by linearised augmented plane waves (LAPW), on the structure that was relaxed by PAW", "program": "The DFT code, after a first analysis in the DFT code", "known_error": "LAPW is used since a first analysis by PAW showed a very flat density between the atoms. There a small change of the density can create, remove or multiply the electrons outside the atoms, and the DFT code warns that even a small error or strain can change an atom's charge by over 1 e. We give no figure for LAPW's own error, and these values are for one functional, one volume and one k-mesh, and for its default basis. A larger basis can still change or remove a faint maximum."}, "notes": ["Sites are numbered by element in the order of the structure's list, and are given only where an element's atoms differ by 0.05 e or more.", "A Bader charge is not an oxidation state: in a salt it's usually smaller, and in an alloy it also counts how the atoms share the space.", "Our own script averages the atoms' charges, and gives any maximum of the density on a bond between two like atoms of a non-metal or metalloid to those atoms.", "Electrons between the atoms, as in an electride, count as an atom's unless the density has a maximum there."], "values": {"mean_charges_e": {"Mg": 1.27, "In": -0.8, "Ga": -1.59}, "charges_of_unlike_sites_e": {"Mg1": 0.8, "Mg2": 1.42, "Mg3": 1.3, "Mg4": 1.39, "Mg5": 1.28, "Ga1": -1.19, "Ga2": -1.69}, "mean_basin_volumes_Å3": {"Mg": 9.7, "In": 35.6, "Ga": 32.2}, "electrons_outside_the_atoms_per_formula_unit": 0.13}, "structure": {"cell": {"a": 5.443, "b": 9.665, "c": 10.11}, "sites": [["Mg", "2a", 0, 0, 0], ["Mg", "2a", 0, 0, 0.2946], ["Mg", "2b", 0, 0.5, 0.3676], ["Mg", "4d", 0, 0.3232, 0.1227], ["Mg", "4d", 0, 0.3395, 0.6351], ["In", "2a", 0, 0, 0.687], ["Ga", "2b", 0, 0.5, 0.8907], ["Ga", "8e", 0.2515, 0.2498, 0.8806]], "relaxed_in": "r²SCAN", "starting_structure": "a calculated one from the Alexandria database"}, "ground_state": {"method": "r²SCAN", "program": "dft", "energy_above_hull_meV_per_atom": 106, "magnetic_order": "none"}, "notes_on_the_results": {"notes": ["The density has maxima away from the nuclei, whose 0.13 electrons per formula unit belong to no atom.", "The cell's one such maximum is faint: on the way to a nearby nucleus the density falls by only 0.07%. The charges of a formula unit's atoms add up to the electrons outside the atoms, and so depend on it too.", "No other run in this record confirms LAPW's figures."]}, "run_times": {"this_property": ["r²SCAN single point with Bader charges (13 atoms, 375 k-points): 17 s on 16 vCPUs (AMD EPYC).", "r²SCAN all-electron LAPW single point with Bader charges (13 atoms, 375 k-points): 4.1 min on 4 vCPUs (Intel Xeon).", "Together these used 21 vCPU-minutes."]}}